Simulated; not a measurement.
{"formula": "RbVO2(SO4)·3H2O", "space_group": "P2_1", "property": "Seebeck coefficient against doping and temperature", "of": {"carriers": "electrons"}, "method": {"name": "Boltzmann equation at a constant relaxation time, on HSE06's bands with spin–orbit coupling, as our own script fitted them to its levels and r²SCAN's", "program": "The DFT code and BoltzTraP2 26.3.1", "known_error": "In our only tests with gaps over 1 eV in r²SCAN, on three oxides and TiCoSb, whose gaps reach 2.2 eV, it fell short of all 14 measured coefficients, typically by a third. Our checks add no k-points between the lines that a note describes, so a value can occasionally be off by several times what they show, above all where many bands cross near an edge, as in a supercell."}, "notes": ["Each mass is that of one parabolic band with as many electrons and the same conductivity or Seebeck coefficient.", "While one sign of carrier conducts, the coefficient depends on how the relaxation time changes with energy, and not on its length. The second set of values has scattering in proportion to the density of states, which in doped crystals missed measurements by more, nearly always falling short, and sometimes had the wrong sign.", "Doping only moves the Fermi level in the static crystal's bands, which is crude at 10²¹ per cm³. Phonon drag and polarons are left out, and whether the crystal can be so doped or so heated isn't calculated.", "The remaining notes are on the crystal's structure and ground state.", "In a chromate or an alkali metal's vanadate, the gap in r²SCAN can be too wide, as four were by 15 to 23% in our tests."], "caution": "Some of these results are doubtful; see the notes after them.", "values": {"net_doping_per_cm3": [1e+18, 1e+19, 1e+20, 1e+21], "seebeck_coefficient_microvolt_per_K": {"300 K": [-753, -555, -357, -159], "600 K": [-791, -592, -394, -190], "900 K": [-800, -602, -403, -198]}, "seebeck_coefficient_with_scattering_by_density_of_states_microvolt_per_K": {"300 K": [-747, -549, -353, -171], "600 K": [-804, -605, -407, -206], "900 K": [-811, -613, -414, -209]}, "seebeck_coefficient_by_axis_microvolt_per_K": {"best conducting": {"300 K": [-759, -561, -363, -165], "600 K": [-795, -596, -397, -194], "900 K": [-802, -604, -405, -200]}, "second": {"300 K": [-716, -518, -319, -115], "600 K": [-754, -556, -357, -154], "900 K": [null, null, null, null]}, "third": {"300 K": [-686, -487, -288, -85], "600 K": [-725, -527, -328, -122], "900 K": [null, null, null, null]}}, "conductivity_over_relaxation_time_1e18_per_ohm_m_s": {"300 K": [0.0053, 0.053, 0.53, 5.1], "600 K": [0.0047, 0.047, 0.47, 4.5], "900 K": [0.0041, 0.041, 0.41, 3.9]}, "conductivity_over_relaxation_time_by_axis_1e18_per_ohm_m_s": {"best conducting": {"300 K": [0.014, 0.14, 1.4, 14], "600 K": [0.013, 0.13, 1.3, 13], "900 K": [0.011, 0.11, 1.1, 11]}, "second": {"300 K": [0.0011, 0.011, 0.1, 0.87], "600 K": [0.00069, 0.0069, 0.068, 0.59], "900 K": [null, null, null, null]}, "third": {"300 K": [0.00066, 0.0066, 0.064, 0.45], "600 K": [0.00034, 0.0034, 0.033, 0.26], "900 K": [null, null, null, null]}}, "fermi_level_above_the_conduction_band_bottom_eV": {"300 K": [-0.17, -0.11, -0.05, 0.03], "600 K": [-0.38, -0.26, -0.14, -0.01], "900 K": [-0.6, -0.42, -0.24, -0.05]}, "conductivity_mass_in_electron_masses": {"300 K": [5.4, 5.4, 5.4, 5.5], "600 K": [6.0, 6.0, 6.0, 6.2], "900 K": [6.9, 6.9, 7.0, 7.3]}, "seebeck_mass_in_electron_masses": {"300 K": [7.5, 7.5, 7.4, 6.7], "600 K": [5.0, 5.0, 5.0, 4.4], "900 K": [3.6, 3.6, 3.5, 3.2]}, "highest_power_factor_over_relaxation_time_1e10_W_per_m_K2_s": {"300 K": 13, "600 K": 16, "900 K": 15}, "doping_at_that_power_factor_per_cm3": {"300 K": 8e+20, "600 K": 1e+21, "900 K": 1e+21}, "seebeck_coefficient_at_that_power_factor_microvolt_per_K": {"300 K": -176, "600 K": -190, "900 K": -198}, "gap_of_these_bands_eV": 4.69}, "structure": {"cell": {"a": 6.217, "b": 9.854, "c": 6.709, "beta": 108.01}, "sites": [["Rb", "2a", 0.1933, -0.0026, 0.1858], ["V", "2a", 0.1196, 0.3441, 0.3781], ["H", "2a", 0.0259, 0.11, 0.6513], ["H", "2a", 0.191, 0.612, 0.2665], ["H", "2a", 0.2755, 0.5536, 0.6914], ["H", "2a", 0.3176, 0.4204, 0.8173], ["H", "2a", 0.3909, 0.688, 0.0752], ["H", "2a", 0.4663, 0.1974, 0.6925], ["S", "2a", 0.4182, 0.8482, 0.7333], ["O", "2a", 0.0427, 0.2898, 0.1408], ["O", "2a", 0.066, 0.5547, 0.2842], ["O", "2a", 0.1785, 0.2055, 0.5218], ["O", "2a", 0.1829, 0.8759, 0.589], ["O", "2a", 0.2202, 0.4607, 0.6883], ["O", "2a", 0.38, 0.7091, 0.2129], ["O", "2a", 0.4374, 0.3908, 0.3995], ["O", "2a", 0.4447, 0.7032, 0.7822], ["O", "2a", 0.4672, 0.9322, 0.9198]], "relaxed_in": "r²SCAN", "starting_structure": "a calculated one from the Materials Project"}, "ground_state": {"method": "r²SCAN", "program": "dft", "energy_above_hull_meV_per_atom": 4, "magnetic_order": "none"}, "notes_on_the_results": {"notes": ["The electrons are so heavy that they may hop rather than move in bands, which the calculation assumes.", "The bands are r²SCAN's, corrected by a fit to HSE06's own levels at 37 k-points. Near the edges the fit misses a point that is left out of it by about 2 meV, on average.", "The bands have a gap of 4.69 eV, against a gap of 3.30 eV in r²SCAN with spin–orbit coupling.", "Within 0.3 eV of their bottom, the conduction bands have minima at the zone-boundary point k = (0.5, 0, 0) (one valley) and at the zone-boundary point k = (0.5, 0.5, 0) (one valley, 0.02 eV higher). Here k is in the reciprocal axes of the conventional cell. Valleys with a barrier of under 15 meV between them count as one. Where two bands cross, the interpolation can make the crossing look like a valley.", "The sums count the calculated bands' states within 1.2 eV of the band edges, with BoltzTraP2's limit on the Fermi function's argument (fd._FD_XMAX) set to 60. For the second set, our script finds the mean squared velocity at each energy in bins of 0.005 meV, on up to eight randomly shifted k-meshes.", "BoltzTraP2 interpolated the bands from 504 k-points that symmetry leaves distinct, and misses further points near the edges by about 1 meV. The crystal's lattice planes lie up to 9.9 Å apart, so each k-point near a band edge was put on a line of 16 across the zone, at right angles to those planes. As a check, the sums were repeated with lines of half as many, and with a Fourier series that is smoother from one line to the next, each time with other random shifts. That changes the given tables of Seebeck coefficients and conductivities by 5% or less, with a coefficient's size taken as at least 86 μV/K and at most 500. Any that it changes by over 5%, or doesn't give, is null, as is an axis's coefficient wherever its conductivity is. So is any mass or power factor that rests on one, or itself changes by over 10%, or whose best doping isn't settled. The values along an axis are null wherever it conducts under 2% as well as the best, since the fit's errors of a few meV can exceed the bands' own dispersion along it.", "The values without an axis are for grains of all orientations side by side. In so low a symmetry the axes are the conductivity's principal ones, which are found anew at each doping and temperature. It can conduct under 5% as well along the second and along the third as it does at best, so the coefficient there is of little use.", "The highest power factor is sought among the dopings of 10¹⁷ to 10²¹ per cm³ that give the coefficient the carriers' own sign, and leave the Fermi level within 0.5 eV of the gap. At 600 and 900 K it is still rising at one of those limits."]}, "run_times": {"this_property": ["r²SCAN+SOC single point with band energies, 5 runs (36 atoms, 24 k-points): from 23 s (bands at 7 k-points) to 1.9 min (bands at 57 k-points) on 16 vCPUs, summing to 4.5 min.", "Gaussian-process model of a hybrid's correction to the bands, 3 runs: 1 to 2 s each on 4 vCPUs (AMD EPYC), summing to 5 s.", "HSE06+SOC single point with band energies, 3 runs (36 atoms, 12 k-points, light settings): from 3.3 min (bands at 12 k-points) to 4.2 min (bands at 9 k-points) on 32 vCPUs (Intel Xeon), summing to 11 min.", "r²SCAN+SOC single point with band energies, 5 runs (36 atoms, 24 k-points): from 95 s (bands at 77 k-points) to 4.9 min (bands at 78 k-points) on 16 vCPUs (Intel Xeon), summing to 16 min.", "BoltzTraP2, band interpolation and Boltzmann transport, 3 runs (36 atoms, 36 bands): from 32 s (280 irreducible k-points) to 45 s (504 irreducible k-points) on 4 vCPUs (AMD EPYC), summing to 1.9 min.", "BoltzTraP2, band interpolation and search for valleys (36 atoms, 36 bands, 124 irreducible k-points): 3 s on 4 vCPUs (AMD EPYC).", "Together these used 12 vCPU-hours."]}}